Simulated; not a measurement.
{"formula": "RbK2Tl2Cl5", "space_group": "Immm", "property": "spin–orbit splittings at the band edges", "method": {"name": "r²SCAN with spin–orbit coupling", "program": "dft", "known_error": "In our tests on 11 semiconductors with no atom heavier than tellurium, r²SCAN's split-off energies were typically 5% under the measured ones (in Carrier and Wei, arXiv:cond-mat/0403409), while its gaps are usually too narrow, and its spin splittings have had only one test against measurement (Sakano et al., arXiv:1205.3005)."}, "notes": ["The bands, and so the gap, were made self-consistent with spin–orbit coupling, with no atom moved.", "The crystal has an inversion, which with time reversal keeps every level twofold, so no band's spins are split.", "Coordinates of k are in the reciprocal axes of the conventional cell.", "The remaining notes are on the crystal's structure and ground state.", "Without spin–orbit coupling, the gap in r²SCAN+rVV10 of a halide of Tl or Pb is typically about 10% too narrow.", "With spin–orbit coupling a gap in r²SCAN+rVV10 is usually too narrow, so it needn't be nearer the real one than the gap without."], "values": {"r²SCAN_gap_without_the_coupling_eV": 3.82, "r²SCAN_gap_with_the_coupling_eV": 3.4, "valence_top_at": "near k = (0, 0.5, 0)", "conduction_bottom_at": "zone-boundary point k = (0.5, 0.5, 0)", "valence_spin_splitting_meV": 0, "valence_spin_splitting_coefficient_α_eV_Å": 0, "conduction_spin_splitting_meV": 0, "conduction_spin_splitting_coefficient_α_eV_Å": 0}, "structure": {"cell": {"a": 4.466, "b": 6.347, "c": 22.547}, "sites": [["Rb", "2a", 0, 0, 0], ["K", "4i", 0, 0, 0.2009], ["Tl", "4i", 0, 0, 0.3978], ["Cl", "2d", 0.5, 0, 0.5], ["Cl", "4j", 0.5, 0, 0.1051], ["Cl", "4j", 0.5, 0, 0.297]], "relaxed_in": "r²SCAN+rVV10", "starting_structure": "a calculated one, made by putting other elements into a structure from the Materials Project or the Crystallography Open Database and relaxing it with the learned potential PET-OMat"}, "ground_state": {"method": "r²SCAN+rVV10", "program": "dft", "energy_above_hull_meV_per_atom": 16, "magnetic_order": "none"}, "notes_on_the_results": {"notes": ["Without the coupling, neither edge is a threefold level that lies clear of the other bands, so no split-off energy is given."]}, "run_times": {"this_property": ["r²SCAN single point, 2 runs (10 atoms): 8 s (25 k-points) and 16 s (120 k-points) on 4 vCPUs (Intel Xeon).", "r²SCAN single point with band energies, 2 runs (10 atoms, 25 k-points): 8 s (bands at 23 k-points) and 18 s (bands at 52 k-points) on 4 vCPUs.", "r²SCAN+SOC single point with band energies (10 atoms, 25 k-points, with a search for the band edges over many further k-points): 8 s on 16 vCPUs (Intel Xeon).", "Together these used 5.5 vCPU-minutes."]}}